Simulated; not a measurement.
{"formula": "BaVS3", "space_group": "Cmc2_1", "property": "infrared spectrum", "method": {"name": "r²SCAN, from the harmonic vibrations at Γ and the Born charges, with those charges from Berry phases, and with the electronic permittivity in PBEsol+U (U = 2.4 eV on V)", "program": "dft", "known_error": "In our tests of r²SCAN on 200 measured infrared and Raman lines of 41 crystals, half of the frequencies were within 1.6% and nine in ten within 7%, soft ones worst, but no intensity was compared with a measurement; none of those tests was on a magnet."}, "notes": ["By symmetry, the optical modes are 6A2, seen in Raman spectra alone; and 8A1 + 5B1 + 8B2, seen in both Raman and infrared spectra.", "Only a few kinds of bond are examined in naming a mode's motion, so it may also stretch others.", "The magnetic order has less symmetry than the atoms, and the modes are averaged over its domains, so any splitting that it causes is left out.", "The lines are at their harmonic, transverse frequencies. Stability away from Γ wasn't calculated. Intensities are areas, averaged over directions and for a mole of the formula as it's written. A relative one has the largest as 100, and is null where symmetry forbids the line. Brackets give the direction of the field that is absorbed. Only the main shares of the kinetic energy are given.", "The remaining notes are on the crystal's structure and ground state.", "r²SCAN can choose the wrong magnetic order, or give one to a crystal that really has none."], "caution": "Some of these results are doubtful; see the notes after them.", "values": {"infrared_active_lines": 21, "strongest_line_cm-1": 294, "its_intensity_km_per_mol": 399, "total_intensity_km_per_mol": 1736, "highest_polar_longitudinal_frequency_cm-1": 488, "lines": [{"frequency_cm-1": 47, "symmetry": "A1 (∥ c)", "relative_intensity": 14, "raman_active": true, "kinetic_energy": "Ba 55%, S 28%, V 17%"}, {"frequency_cm-1": 48, "symmetry": "B2 (∥ b)", "relative_intensity": 3, "raman_active": true, "kinetic_energy": "Ba 90%"}, {"frequency_cm-1": 60, "symmetry": "A2", "relative_intensity": null, "raman_active": true, "kinetic_energy": "Ba 51%, S 45%"}, {"frequency_cm-1": 69, "symmetry": "A2", "relative_intensity": null, "raman_active": true, "kinetic_energy": "S 56%, Ba 44%"}, {"frequency_cm-1": 73, "symmetry": "A1 (∥ c)", "relative_intensity": 3, "raman_active": true, "kinetic_energy": "Ba 85%"}, {"frequency_cm-1": 86, "symmetry": "B2 (∥ b)", "relative_intensity": 39, "raman_active": true, "kinetic_energy": "Ba 54%, S 30%, V 16%"}, {"frequency_cm-1": 86, "symmetry": "B1 (∥ a)", "relative_intensity": 40, "raman_active": true, "kinetic_energy": "Ba 51%, S 33%, V 15%"}, {"frequency_cm-1": 100, "symmetry": "A1 (∥ c)", "relative_intensity": 10, "raman_active": true, "kinetic_energy": "S 69%, V 22%"}, {"frequency_cm-1": 129, "symmetry": "B2 (∥ b)", "relative_intensity": 3, "raman_active": true, "kinetic_energy": "S 80%"}, {"frequency_cm-1": 132, "symmetry": "B1 (∥ a)", "relative_intensity": 0, "raman_active": true, "kinetic_energy": "S 100%"}, {"frequency_cm-1": 148, "symmetry": "A2", "relative_intensity": null, "raman_active": true, "kinetic_energy": "S 69%, V 27%"}, {"frequency_cm-1": 179, "symmetry": "A1 (∥ c)", "relative_intensity": 0, "raman_active": true, "kinetic_energy": "S 68%, V 30%"}, {"frequency_cm-1": 191, "symmetry": "B1 (∥ a)", "relative_intensity": 0, "raman_active": true, "kinetic_energy": "S 93%"}, {"frequency_cm-1": 196, "symmetry": "A2", "relative_intensity": null, "raman_active": true, "kinetic_energy": "S 71%, V 29%"}, {"frequency_cm-1": 209, "symmetry": "A1 (∥ c)", "relative_intensity": 0, "raman_active": true, "kinetic_energy": "S 96%"}, {"frequency_cm-1": 219, "symmetry": "B2 (∥ b)", "relative_intensity": 1, "raman_active": true, "kinetic_energy": "S 91%"}, {"frequency_cm-1": 233, "symmetry": "B1 (∥ a)", "relative_intensity": 0, "raman_active": true, "kinetic_energy": "S 100%"}, {"frequency_cm-1": 255, "symmetry": "B2 (∥ b)", "relative_intensity": 0, "raman_active": true, "kinetic_energy": "S 66%, V 34%"}, {"frequency_cm-1": 273, "symmetry": "A2", "relative_intensity": null, "raman_active": true, "kinetic_energy": "S 100%", "motion": "stretches V–S"}, {"frequency_cm-1": 294, "symmetry": "A1 (∥ c)", "relative_intensity": 100, "raman_active": true, "kinetic_energy": "V 61%, S 39%", "motion": "stretches V–S"}, {"frequency_cm-1": 311, "symmetry": "A2", "relative_intensity": null, "raman_active": true, "kinetic_energy": "S 60%, V 40%", "motion": "stretches V–S"}, {"frequency_cm-1": 318, "symmetry": "B2 (∥ b)", "relative_intensity": 0, "raman_active": true, "kinetic_energy": "S 92%", "motion": "stretches V–S"}, {"frequency_cm-1": 349, "symmetry": "A1 (∥ c)", "relative_intensity": 1, "raman_active": true, "kinetic_energy": "S 92%", "motion": "stretches V–S"}, {"frequency_cm-1": 375, "symmetry": "B1 (∥ a)", "relative_intensity": 67, "raman_active": true, "kinetic_energy": "V 59%, S 41%", "motion": "stretches V–S"}, {"frequency_cm-1": 377, "symmetry": "B2 (∥ b)", "relative_intensity": 55, "raman_active": true, "kinetic_energy": "V 57%, S 43%", "motion": "stretches V–S"}, {"frequency_cm-1": 450, "symmetry": "A1 (∥ c)", "relative_intensity": 29, "raman_active": true, "kinetic_energy": "S 67%, V 33%", "motion": "stretches V–S"}, {"frequency_cm-1": 471, "symmetry": "B2 (∥ b)", "relative_intensity": 68, "raman_active": true, "kinetic_energy": "S 54%, V 46%", "motion": "stretches V–S"}]}, "structure": {"cell": {"a": 6.791, "b": 11.896, "c": 5.778}, "sites": [["Ba", "4a", 0, 0.1653, 0], ["V", "4a", 0, 0.4595, 0.3005], ["S", "4a", 0, 0.3039, 0.4879], ["S", "8b", 0.2332, 0.4354, 1.0026]], "relaxed_in": "r²SCAN", "starting_structure": "a measured one from the Crystallography Open Database"}, "ground_state": {"method": "r²SCAN", "program": "dft", "energy_above_hull_meV_per_atom": 15, "magnetic_order": "antiferromagnetic", "kind_of_order_is_decided_in_this_method": false}, "notes_on_the_results": {"notes": ["HSE06 gave no electronic permittivity. The response to a field didn't converge with the k-points of our usual mesh, and no finer one was run. So PBEsol stood in for HSE06, with a U of 2.4 eV on V. In our tests PBEsol+U's value was 8 to 34% above HSE06's in seven magnets, and 81% in one with a narrow gap, so it doesn't compare well with another crystal's in HSE06.", "The Born charges, as means over directions and each element's atoms, are 3.13 for Ba, 2.52 for V and −1.88 for S. A line's dipole needn't follow from the mean Born charges, since their principal values run from 1.81 to 3.07 for V and from −3.34 to −1.05 for S.", "In this method a strain lowers the structure's energy, so it is mechanically unstable, and these values are for it undistorted.", "The remaining notes are on the crystal's structure and ground state.", "Its volume ends 7% larger than in the measured structure from which it began, which is beyond the usual error.", "The magnetic order is undecided, since the lowest states are too close to rank with confidence.", "The gap depends on the order: in r²SCAN and on the same k-points, another state, with a net moment of 1.0 μB per formula unit, has a gap that is 0.05 eV narrower.", "Without a U, the gap in r²SCAN of a compound with moments on an open d shell can be several times too narrow."]}, "run_times": {"this_property": ["r²SCAN finite-difference Γ-point phonons with their ground state (20 atoms, 100 k-points, spin-polarised): 45 min on 16 vCPUs (AMD EPYC).", "r²SCAN single point with Berry-phase polarisation, 31 runs (20 atoms, 168 k-points, spin-polarised): 2.1 to 5.6 min each on 16 vCPUs (AMD EPYC), summing to 2.3 h.", "HSE06 single point (20 atoms, 16 k-points, spin-polarised): 47 s on 16 vCPUs (AMD EPYC).", "HSE06 DFPT permittivity and Born charges with their ground state (20 atoms, 16 k-points, spin-polarised): 58 min on 32 vCPUs (AMD EPYC).", "PBEsol+U single point, 4 runs (20 atoms, spin-polarised): from 11 s (18 k-points, light settings) to 23 s (24 k-points) on 4 vCPUs (AMD EPYC), summing to 64 s.", "PBEsol+U single point (20 atoms, 100 k-points, spin-polarised): 16 s on 16 vCPUs (AMD EPYC).", "PBEsol+U search for the lowest filling of the orbitals, 2 runs (20 atoms, 8 k-points, spin-polarised, light settings): 7 to 17 s each on 4 vCPUs (AMD EPYC).", "PBEsol+U single point with band energies, 3 runs (20 atoms, 100 k-points, spin-polarised): from 26 s (bands at 42 k-points) to 43 s (bands at 72 k-points) on 16 vCPUs (AMD EPYC), summing to 1.7 min.", "PBEsol+U DFPT permittivity and Born charges with their ground state (20 atoms, 48 k-points, 256-point k-mesh for the field's response in a reduced basis, spin-polarised): 6.8 min on 16 vCPUs (AMD EPYC).", "Together these used 82 vCPU-hours."]}}